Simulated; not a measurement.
{"formula": "ZrSi2O6", "space_group": "C2/c", "property": "point defect", "of": {"defect": "Zr on Si's site"}, "method": {"name": "r²SCAN supercell at one k-point, searched from several starting structures in PBEsol, relaxed in VASP, given its energies by single points in our DFT code, corrected for its size, and set against HSE06's band edges", "program": "VASP 6.6.1 for the supercells' structures, with our DFT code for their energies, our DFT code for the band edges and the permittivity, our DFT code for the search for higher spins, and pydefect 0.10.1 for the correction", "known_error": "This sort of defect wasn't checked systematically, but donors' levels deeper than 0.1 eV were 0.4 eV from measured ones on average, and anion vacancies' 0.6 eV, and localised holes were up to 0.8 eV too deep; formation energies were 0.5 eV off for Schottky and Frenkel pairs, nearly all in halides, and a like calculation of neutral oxygen vacancies was 0.8 eV off. All those tests but the oxygen vacancies' had VASP's energies for the supercells, and not our DFT code's. For those energies the cells weren't relaxed again in our DFT code, which would usually change the energies only slightly. A capture's relaxation and emission peak are more sensitive to that."}, "notes": ["Charges from +4 to −2 were calculated, in a supercell of 72 atoms whose images lie 9.9 Å apart. There, at one mean-value k-point, away from Γ, VASP relaxed 25 defect structures with PBEsol, and then, with r²SCAN, the best at each charge that the defect held. A relaxation stops, often at its first step in the second functional, once it is predicted to gain under 4 meV more in the first or 8 meV in the second, and that gain is counted. One that runs out of steps may have up to 50 meV left. The size correction (after Kumagai and Oba) uses a static permittivity of 6.6 to 8.1 by axis.", "The remaining notes are on the crystal's structure and ground state.", "The gap in r²SCAN is typically 20 to 30% too narrow, by our tests."], "caution": "Some of these results are doubtful; see the notes after them.", "values": {"host_band_gap_eV": 6.79, "stable_charges": null, "transition_levels": [{"charges": "+3/+2", "above_valence_band_eV": null, "below_conduction_band_eV": null}, {"charges": "+2/+1", "above_valence_band_eV": null, "below_conduction_band_eV": null}, {"charges": "+1/0", "above_valence_band_eV": 1.18, "below_conduction_band_eV": 5.61, "kind": "hole localised at the defect"}, {"charges": "0/-1", "above_valence_band_eV": 6.18, "below_conduction_band_eV": 0.6}, {"charges": "-1/-2", "above_valence_band_eV": 6.7, "below_conduction_band_eV": 0.09}], "formation_energy_with_fermi_level_at_valence_band_top_eV": {"+4": null, "+3": null, "+2": null, "+1": 0.87, "0": 2.05, "-1": 8.23, "-2": 14.93}, "formation_energy_with_fermi_level_in_mid_gap_eV": 2.05, "growth_for_these_energies": {"favours_the_defect": "most", "chemical_potentials_from_elements_at_0_K_eV": {"Zr": -2.4, "Si": 0.0}, "in_equilibrium_with": ["the phases into which the crystal would decompose, in its place", "solid SiO₂ from the Materials Project", "solid ZrSiO₄ from the Materials Project"]}, "unpaired_electrons": {"+3": null, "+2": 0, "+1": 1, "0": 0, "-1": 1, "-2": null}, "capture_of_a_carrier": {"charge_before": 1, "captures": "electron", "zero_phonon_line_eV": 5.61, "relaxation_energy_eV": 2.32, "mean_phonon_energy_meV": 55, "huang_rhys_factor": null, "classical_barrier_to_nonradiative_capture_eV": 1.16, "emission_peak_if_radiative_eV": 3.28, "emission_width_at_300_K_eV": 0.95}}, "structure": {"cell": {"a": 9.901, "b": 9.202, "c": 5.373, "beta": 109.2}, "sites": [["Zr", "4e", 0, 0.1175, 0.25], ["Si", "8f", 0.2011, 0.4208, 0.2432], ["O", "8f", 0.1228, 0.0643, 0.6418], ["O", "8f", 0.1447, 0.2553, 0.2124], ["O", "8f", 0.1442, 0.4998, 0.9595]], "relaxed_in": "r²SCAN", "starting_structure": "a calculated one from the Alexandria database"}, "ground_state": {"method": "r²SCAN", "program": "our DFT code", "energy_above_hull_meV_per_atom": 58, "magnetic_order": "none"}, "notes_on_the_results": {"notes": ["Aligned by the mean electrostatic potential, HSE06's valence-band top lies 0.82 eV below r²SCAN's, and its conduction-band bottom 0.38 eV above r²SCAN's, whose gap is 5.58 eV with the supercell's settings. Unless it is said below, a deep level stays put while those edges move, so its depth changes by that edge's shift.", "The formation energies and levels are from single points in our DFT code with r²SCAN, at the same k-point, on the structures that VASP relaxed: the perfect cell's and the defect's at charges of +4, +3, +2, +1, 0, −1 and −2, and also as the trapped hole distorts it. The elements' energies are our DFT code's too, as the chemical potentials are. The structures, the spins, the orbitals that decide which states count and the relaxation that follows a capture are VASP's. So are r²SCAN's own gap and band edges above, and the energy by which the perfect crystal traps a carrier, which therefore compares only roughly with the energies here.", "At the level (+1/0) the hole is localised on a single O (one with 1 Si and 1 Zr neighbours). Its energy is taken from the orbital that it empties, in the distorted cell with that orbital filled, since r²SCAN would spread it out, and moves with the valence-band top from r²SCAN to HSE06.", "At a charge of 0, it has 4 O at 1.93 to 2.00 Å, where Si had 4 O at 1.61 to 1.65 Å. At a charge of −1, with one unpaired electron and 81% of the atoms' spin on two Zr, it has 4 O at 1.96 to 2.06 Å, where Si had 4 O at 1.61 to 1.65 Å, and lies 0.3 Å off the site, and one O atom has moved 0.8 Å away from the defect's site. At a charge of −2, with two unpaired electrons and 86% of the atoms' spin on four Zr, it has 4 O at 1.94 to 2.04 Å, where Si had 4 O at 1.61 to 1.65 Å, and lies 0.3 Å off the site, and one O atom has moved 0.8 Å away from the defect's site. At a charge of +3, with one unpaired electron and 94% of the atoms' spin on two O, it has 5 O at 1.90 to 2.24 Å, where Si had 4 O at 1.61 to 1.65 Å, and lies 1.1 Å off the site, and one O atom has moved 1.6 Å off its site, and two O have formed a bond of 1.36 Å. At a charge of +1 the defect has the localised hole. 84% of its orbital is on one O. The O's bond to Si, of 1.60 Å, lengthens by 0.07 Å, and its bond to Zr, of 1.93 Å, lengthens by 0.50 Å. The angle between those two bonds opens from 140° to 155°.", "These energies put the crystal 58 meV per atom above its competing phases of other formulas, so it is taken as level with them, which narrows the chemical potentials' range or fixes them.", "Where a closed shell's last filled and first empty orbitals lay close in energy and were at least partly localised, our DFT code relaxed it in r²SCAN both without spin and as a triplet. For the charge of −2, where they lay 0.55 eV apart, the triplet was then relaxed in VASP too, and there it lies 0.10 eV lower than the closed shell, and so takes its place. So the spin at −2 is unsure in r²SCAN. No state with opposed spins and no net moment was sought.", "At a charge of +1 the defect can capture an electron from the conduction-band bottom, which frees 5.61 eV. The atoms then move, by 10.1 amu^½ Å in mass-weighted distance, and give 2.32 eV to phonons, so the emission peaks at 3.28 eV. Of that relaxation, 0.40 eV is the correction for the cell's size, mostly for the ions' polarisation beyond it. The motion and its forces are only those within the cell. By the forces that set off that motion, the phonons' mean energy is 55 meV, and so the Huang–Rhys factor is 42. That makes the band 0.84 eV wide at half its height in the cold, and 0.95 eV at 300 K. The two states' parabolas cross 1.2 eV up, which is the classical barrier to capture without light. Any error in HSE06's gap passes into these energies. Stiff modes rule the phonons' mean energy, and far softer ones the atoms' motion, so that Huang–Rhys factor can't be trusted. This isn't the light of a transition within Zr's own d or f shells, which wasn't calculated. The electron is taken from its band's edge, though by this method it first traps itself in this crystal, by 0.96 eV, which would lower the zero-phonon line by as much. In our tests in GaN, this method's emission peaks were 0.15 to 0.9 eV too low.", "Where Zr has a partly filled d or f shell, its levels are less sure, since r²SCAN misplaces such a shell. That near the conduction-band bottom, and at so high a charge, (−1/−2) may not lie in the gap at all, given the error of the correction for the cell's size.", "Where this defect's charge is +4, +3, +2 or −2, an atom has left its site, or a carrier lies some way off, so the defect has no clear centre. The size correction's point charge is then put at whichever of several places, among the defect's parts, makes the correction largest. One point charge describes so extended a defect only roughly, so those energies and their levels are less sure.", "The closed shell at a charge of +2 came out unstable beside a stable open one, from whose structure it wasn't started. So a lower form or spin of it may have been missed, and its energy and levels aren't settled. By this method a hole also traps itself in the perfect crystal, by 0.84 eV, so no more than the rest of its depth binds it to the defect.", "These numbers aren't settled, and are only for information. With the Fermi level at the valence-band top, the formation energy came out at 1.88 eV at a charge of +2.", "O₂ is taken as no richer than at 1000 K and 1 bar, and all else is at 0 K. With the Fermi level near enough to the valence-band top its energy may be below zero, and if so it would form until it had pushed the Fermi level back. No growth is in equilibrium with so unstable a crystal. Its own atoms' chemical potentials are on average 0.06 eV higher than those that are used, and one element's may be many times that, which would shift the formation energies, but not the levels. The supercell's shape and volume were held, and the strain around this Zr reaches its images, so the formation energies may be too high or too low.", "The size correction reaches 4.2 eV, so the energy at a charge of +4 and +3 is less sure. The level (−1/−2) lies inside r²SCAN's own conduction band, and would leave the gap if it moved with that edge to HSE06's. By this method, the last electron at a charge of −1 and −2 is bound hardly more deeply, if at all, than one that traps itself in the perfect crystal, which gains 0.96 eV with its self-interaction avoided. So it may belong or pass to the host, and those charges may not be stable. Its structure at a charge of +2 isn't described here, and may differ by bonds that are broken or made. Each charge's spin was chosen at a k-point that splits degenerate levels, and in PBEsol unless another came close there or a triplet was run as above, so a higher one may be the true one. An electron that might trap itself beside it wasn't sought. Only the nearest neighbours are listed, so longer bonds may be left out. HSE06 often makes so wide a gap too narrow, by a few tenths of an eV or, in the widest, by over 2 eV, so levels may lie further from one edge or both than is given, and one just inside the true gap may be missed. The edges' error also passes into the formation energies of charged states, and of those with a shallow or localised carrier.", "At one or more charges, the potentials at the distant atoms, on which the correction for the supercell's size is aligned, disagree among themselves. So that correction is unusually uncertain there, and the values that it's likeliest to spoil aren't given.", "With two or more holes, this defect may have a lower structure than the search found, since the atoms around it can then bond or move in more ways than were tried. So the values that this is likeliest to change aren't given, and the others are for the structures that were found."]}, "run_times": {"this_property": ["Our DFT code, r²SCAN single point, 10 runs: from 8 s (18 atoms, 45 k-points) to 92 s (72 atoms, 1 k-point, spin-polarised, charged cell) on 4 vCPUs (Intel Xeon), summing to 9.6 min.", "Our DFT code, HSE06 single point with band energies (18 atoms, 24 k-points, bands at 3 k-points): 52 s on 16 vCPUs (Intel Xeon).", "Our DFT code, r²SCAN single point with band energies (18 atoms, 90 k-points, bands at 4 k-points): 53 s on 4 vCPUs (AMD EPYC 7R43).", "Our DFT code, r²SCAN DFPT Γ-point phonons, permittivity and Born charges with their ground state (18 atoms, 45 k-points, further k-points of its own for the field's response): 26 s on 16 vCPUs (AMD EPYC).", "pydefect, finite-size charge corrections, 37 runs: 1 to 5 s each on 4 vCPUs, summing to 93 s.", "Our DFT code, r²SCAN relaxation of a supercell's atoms, to compare its spins, 2 runs (72 atoms, 1 k-point): 62 s (2 steps) and 7.5 min (spin-polarised, 9 steps) on 4 vCPUs (Intel Xeon).", "Our DFT code, r²SCAN single point with band energies (18 atoms, 90 k-points, bands at 14 k-points): 21 s on 4 vCPUs (Intel Xeon).", "Its runs, timed or not, include those on the perfect crystal, and any on an element, but not those behind its hull of competing phases."]}}